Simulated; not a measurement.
{"formula": "EuMn2Sb2", "space_group": "P-3m1", "property": "plasma frequency and Fermi velocity", "method": {"name": "r²SCAN+rVV10", "program": "The DFT code and BoltzTraP2 26.3.1", "known_error": "In our tests on 28 metals, its plasma frequencies missed the measured ones by 13% in the median and were mostly too high, most of all in the magnets Fe and FeSn, at 1.7 and 2.6 times the measured."}, "notes": ["BoltzTraP2 interpolated the bands from 415 irreducible k-points. The sums over the Fermi surface are at 300 K, without spin–orbit coupling. The plasma frequency is Drude's, unscreened. All electrons are taken to have one mean free path λ, which isn't calculated. Correlations that make electrons heavier are left out.", "These are the figures of the magnetic order that is given, and can change much with that order.", "The remaining notes are on the crystal's structure and ground state.", "r²SCAN can make the volume of a compound of divalent Eu 5% too small.", "r²SCAN+rVV10 can give a metal moments that are too large, or that the real one lacks, and can choose the wrong order.", "r²SCAN's large moments on Mn made several metals' volumes over 5% too large in our tests."], "caution": "Some of these results are doubtful; see the notes after them.", "structure": {"cell": {"a": 4.53, "c": 7.508}, "sites": [["Eu", "1a", 0, 0, 0], ["Mn", "2d", "1/3", "2/3", 0.3801], ["Sb", "2d", "1/3", "2/3", 0.741]], "relaxed_in": "r²SCAN+rVV10", "starting_structure": "a measured one from the Crystallography Open Database"}, "values": {"plasma_frequency_eV": 0.6, "rms_fermi_velocity_1e5_m_per_s": 1.9, "resistivity_times_mean_free_path_1e-16_ohm_m2": 272, "lowest_plasma_frequency_eV": 0.44, "highest_plasma_frequency_eV": 0.66, "resistivity_times_mean_free_path_along_best_axis_1e-16_ohm_m2": 229, "resistivity_times_mean_free_path_along_worst_axis_1e-16_ohm_m2": 438, "spin_polarisation_of_current_percent": 97}, "ground_state": {"method": "r²SCAN+rVV10", "program": "dft", "energy_above_hull_meV_per_atom": 0, "magnetic_order": "ferrimagnetic", "kind_of_order_is_decided_in_this_method": false}, "notes_on_the_results": {"notes": ["The plasma frequency is 0.66 eV in the ab plane and 0.44 along c, with a root mean square of 0.60.", "The resistivity times λ is 229 × 10⁻¹⁶ Ω m² in the ab plane and 438 along c, with a harmonic mean of 272.", "The mean plasma frequency is 0.59 eV for the majority spin and 0.07 eV for the minority spin, which add in squares. In these sums the two spins have 0.10 and 0.00 states per eV and atom. With one relaxation time, the current's spin polarisation is 97%, in favour of the majority spin.", "r²SCAN+rVV10 puts europium's filled 4f states too high, so the real crystal may be a semiconductor, with no Fermi surface.", "In this method it has few carriers, whose number rests on a slight overlap of the bands, so these figures are only rough.", "The remaining notes are on the crystal's structure and ground state.", "The magnetic order is undecided, since the lowest states are too close to rank with confidence.", "In its magnetic order, a distortion shifts atoms by up to 0.02 Å, which is averaged out in the structure that is given.", "r²SCAN puts europium's filled 4f states too high, which often closes a gap, and then makes its magnetic order unreliable. In that functional the crystal's electrons nearly fill whole bands, so the real one may well be a semiconductor.", "Spin–orbit coupling takes the ground state's density of states at the Fermi level from 0.12 to 0.34 per eV per atom."]}, "run_times": {"this_property": ["r²SCAN+rVV10 single point with band energies, 5 runs (5 atoms, 900 k-points, spin-polarised): from 16 s (bands at 72 k-points) to 50 s (bands at 415 k-points) on 16 vCPUs (AMD EPYC), summing to 2.4 min.", "BoltzTraP2, band interpolation and Boltzmann transport, 3 runs (5 atoms, 11 bands): from 5 s (202 irreducible k-points) to 6 s (415 irreducible k-points) on 4 vCPUs (AMD EPYC), summing to 17 s.", "Together these used 40 vCPU-minutes."]}}